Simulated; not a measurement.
{"formula": "BaAu2Al2", "space_group": "I4/mmm", "property": "Mössbauer parameters", "of": {"nucleus": "197Au"}, "method": {"name": "r²SCAN", "program": "dft", "known_error": "Those of linear gold(I) were 11 to 38% too small, and those of square-planar gold(III) up to 1.9 mm/s off, most of all where the measured one is near zero."}, "notes": ["Spin–orbit coupling is left out, which can move the gradients at and beside Au. In our tests it moved some heavy elements' by next to nothing, and Bi's in Bi₂Se₃ by over half.", "The line was fitted to shifts from −1.47 to +2.45 mm/s, so one outside that range may be further off."], "caution": "The crystal's structure or ground state is in some doubt; see the notes after the results.", "values": {"sites": {"Au": {"isomer_shift_mm_per_s": null, "quadrupole_splitting_mm_per_s": 0.44, "Vzz_1e21_V_per_m2": 4.13, "asymmetry": 0, "Vzz_axis": "along c"}}}, "structure": {"cell": {"a": 4.701, "c": 10.627}, "sites": [["Ba", "2a", 0, 0, 0], ["Au", "4d", 0, 0.5, 0.25], ["Al", "4e", 0, 0, 0.3602]], "relaxed_in": "r²SCAN", "starting_structure": "a calculated one from the Open Quantum Materials Database"}, "ground_state": {"method": "r²SCAN", "program": "dft", "energy_above_hull_meV_per_atom": 112, "magnetic_order": "none"}, "notes_on_the_results": {"notes": ["The parameters are for atoms at rest. Velocities are for the γ ray of 77.3 keV. The splitting has the sign of eQVzz, for the ground level's tabulated quadrupole moment Q of +547 mb (Stone, IAEA, INDC(NDS)-0833, 2021).", "At Au the isomer shift comes out as +4.80 mm/s.", "By Löwdin's projections in the DFT code, Au's d orbitals hold 9.61 electrons, and dxy + dx²−y² − (dxz + dyz)/2 − dz² is −0.01, with z along the axis of Vzz. These counts move charge from anions to cations, so they compare only between sites with like neighbours, and to about 0.03 electron. A positive imbalance makes Vzz more positive, but uneven p orbitals, which aren't counted, often outweigh it.", "The isomer shift is against a source in Pt, from the density at the nucleus by a straight line that is fitted to the measured shifts of 12 sites. It misses those by nearly a fifth of their range, so the shift isn't given as a value.", "The remaining notes are on the crystal's structure and ground state.", "Another structure of this formula, one built by analogy with a form of BaPt₂Ga₂, in space group C2/c, lies 112 meV per atom below the crystal."]}, "run_times": {"this_property": ["r²SCAN single point with electric field gradients (5 atoms, 3,888 k-points): 57 s on 4 vCPUs (Intel Xeon).", "r²SCAN single point with electric field gradients on a coarser k-mesh as a check (5 atoms, 1,600 k-points): 10 s on 4 vCPUs (Intel Xeon).", "r²SCAN single point (5 atoms, 864 k-points): 9 s on 4 vCPUs (AMD EPYC).", "Together these used 5.1 vCPU-minutes."]}}